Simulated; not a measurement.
{"formula": "V4SiTe4S4", "space_group": "F-43m", "property": "dielectric response", "method": {"name": "r²SCAN finite displacements for the vibrations and the Born charges, by forces and Berry phases, and PBEsol+U (U = 2.4 eV on V) perturbation theory for the electronic permittivity, at 0 K, in its magnetic order and averaged over that order's domains", "program": "dft", "known_error": "In our tests on magnetic insulators, nearly all with a U, PBEsol's electronic permittivity on its own structures was typically 17% above the measured one (17 crystals, whose mean errors ran from 5 to 40%), and in CrN, where it stood in as it does here, both permittivities were about 35% above those of one measured film."}, "notes": ["The indices and the reflectance, at normal incidence, hold well below the gap and above the vibrations, and the polarisability is by Clausius and Mossotti's relation.", "Tensors have x along a and y in the plane of a and b, and a Born tensor is that of the atom at its site's listed position, with a row for each direction of the field.", "The listed frequencies are harmonic, at Γ and transverse, with each degenerate set given once. Stability away from Γ wasn't calculated.", "The static permittivity is for a cell that keeps its shape, so it leaves out any part from a piezoelectric strain.", "The values leave out spin–orbit coupling.", "The remaining notes are on the crystal's structure and ground state.", "r²SCAN can choose the wrong magnetic order, or give one to a crystal that really has none."], "caution": "Some of these results are doubtful; see the notes after them.", "structure": {"cell": {"a": 10.699}, "sites": [["V", "16e", 0.4022, 0.4022, 0.4022], ["Si", "4a", 0, 0, 0], ["Te", "16e", 0.1349, 0.1349, 0.1349], ["S", "16e", 0.6168, 0.6168, 0.6168]], "relaxed_in": "r²SCAN", "starting_structure": "a calculated one, made by putting other elements into a structure from the Materials Project or the Crystallography Open Database and relaxing it with the learned potential PET-OMat"}, "values": {"static_permittivity": 14.8, "electronic_permittivity": 14.2, "ionic_permittivity": 0.67, "refractive_index": 3.76, "principal_refractive_indices": [3.765, 3.765, 3.765], "birefringence": 0.0, "reflectance_below_the_gap": 0.337, "electronic_polarisability_Å3_per_formula_unit": 59.5, "static_permittivity_tensor": [[14.8, 0, 0], [0, 14.8, 0], [0, 0, 14.8]], "electronic_permittivity_tensor": [[14.2, 0, 0], [0, 14.2, 0], [0, 0, 14.2]], "born_charges_e": [{"site": "V", "mean": 0.72, "tensor": [[0.72, 0.54, 0.54], [0.54, 0.72, 0.54], [0.54, 0.54, 0.72]]}, {"site": "Si", "mean": 1.62}, {"site": "Te", "mean": -0.96, "tensor": [[-0.96, -0.36, -0.36], [-0.36, -0.96, -0.36], [-0.36, -0.36, -0.96]]}, {"site": "S", "mean": -0.17, "tensor": [[-0.17, -0.28, -0.28], [-0.28, -0.17, -0.28], [-0.28, -0.28, -0.17]]}], "infrared_active_frequencies_cm-1": [101, 135, 213, 257, 361, 412], "permittivity_that_each_adds": [0.2, 0.03, 0.23, 0.03, 0.18, 0.0], "other_optical_frequencies_cm-1": [89, 113, 126, 184, 192, 237, 288, 309, 366], "highest_polar_longitudinal_frequency_cm-1": 412}, "ground_state": {"method": "r²SCAN", "program": "dft", "energy_above_hull_meV_per_atom": 69, "magnetic_order": "antiferromagnetic", "kind_of_order_is_decided_in_this_method": false}, "notes_on_the_results": {"notes": ["Perturbation theory here doesn't take r²SCAN with spin, so the electronic permittivity is PBEsol+U's, on the same structure. HSE06 gave no electronic permittivity. Its response stopped, since the state that its electrons had reached wasn't a minimum of the energy. So PBEsol stood in for HSE06, with a U of 2.4 eV on V. In our tests PBEsol+U's value was 8 to 34% above HSE06's in seven magnets, and 81% in one with a narrow gap, so it doesn't compare well with another crystal's in HSE06.", "Of the 0.67 that the ions add to the mean permittivity, 0.23 comes from the vibration at 213 cm⁻¹ (kinetic energy 70% V and 21% S), 0.20 from that at 101 cm⁻¹ (75% Te and 10% V) and 0.18 from that at 361 cm⁻¹ (85% Si and 11% Te). The polar vibrations' mean frequency, weighted by what each adds and taken over inverse squares, is 154 cm⁻¹.", "The lowest optical vibration's kinetic energy is 95% Te, and the highest one's 58% S and 39% V.", "With so narrow a gap the electronic permittivity can be far off.", "Whether it has a gap depends on its magnetic state, since it is a metal in at least one other that was tried.", "For comparison, the crystal was relaxed again and calculated wholly in PBEsol, with a U of 2.4 eV on V. Its volume there is 1.2% smaller, and its space group is C222_1. Its gap on the k-mesh is then 0.37 eV. That gives a mean electronic permittivity of 13.71 and a static one of 14.6, with the lowest vibration at 58 cm⁻¹. That relaxation, and any run in PBEsol with phonons or Berry phases, count in this record's times, but not in its values.", "The remaining notes are on the crystal's structure and ground state.", "The magnetic order is undecided, since the states that were compared may fill their orbitals differently.", "In its magnetic order, a distortion strains the crystal by up to 1.0% and shifts atoms by up to 0.02 Å, which is averaged out in the structure that is given.", "Without a U, the gap in r²SCAN of a compound with moments on an open d shell can be several times too narrow."]}, "run_times": {"this_property": ["r²SCAN finite-difference Γ-point phonons with their ground state (26 atoms, 64 k-points, spin-polarised): 24 min on 16 vCPUs (Intel Xeon).", "r²SCAN single point with Berry-phase polarisation, 15 runs (26 atoms, 100 k-points, spin-polarised): 37 s to 5.5 min each on 16 vCPUs, summing to 37 min.", "HSE06 single point (26 atoms, 18 k-points, spin-polarised): 64 s on 16 vCPUs (AMD EPYC).", "HSE06 DFPT permittivity and Born charges with their ground state, stopped by an error, 2 runs (26 atoms, 18 k-points, spin-polarised): 18 to 22 min each on 32 vCPUs (Intel Xeon).", "PBEsol+U single point, 9 runs (26 atoms, 3×3×3 k-mesh, spin-polarised): 19 to 86 s each on 4 vCPUs (AMD EPYC), summing to 8.3 min.", "PBEsol+U single point, 3 runs (26 atoms, spin-polarised): from 29 s (3×3×3 k-mesh) to 78 s (64 k-points) on 16 vCPUs, summing to 2.3 min.", "PBEsol+U search for the lowest filling of the orbitals, 2 runs (26 atoms, 4 k-points, spin-polarised, light settings): 2.0 to 6.5 min each on 4 vCPUs (AMD EPYC).", "PBEsol+U single point with band energies, 5 runs (26 atoms, spin-polarised): from 40 s (72 k-points, bands at 5 k-points) to 4.2 min (64 k-points, bands at 130 k-points) on 16 vCPUs, summing to 8.5 min.", "PBEsol+U DFPT permittivity and Born charges with their ground state (26 atoms, 64 k-points, further k-points of its own for the field's response, spin-polarised): 28 min on 16 vCPUs (Intel Xeon).", "PBEsol+U relaxation, 4 runs (26 atoms, spin-polarised): from 63 s (72 k-points, 2 steps) to 80 s (32 k-points, 5 steps) on 16 vCPUs (AMD EPYC), summing to 4.9 min.", "PBEsol+U DFPT Γ-point phonons, permittivity and Born charges with their ground state (26 atoms, 72 k-points, further k-points of its own for the field's response, spin-polarised): 72 min on 16 vCPUs (Intel Xeon).", "Together these used 70 vCPU-hours."]}}